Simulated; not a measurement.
{"formula": "Bi2MnBr8", "space_group": "C2/m", "property": "electric field gradients and quadrupole couplings", "method": {"name": "r²SCAN+U+rVV10 (U = 1.7 eV on Mn)", "program": "dft", "known_error": "In our tests on 74 crystals, none a known magnet or with a U, 83 quadrupole couplings lay typically 10% from the measured ones, but small ones can be far off, and in four salts with nearly degenerate d orbitals Fe's Mössbauer splittings were mostly 1.6 to 3 times too large."}, "notes": ["The gradients are for atoms at rest. Vzz is the tensor's principal value of largest size. A coupling is the size of eQVzz/h, for the isotope's tabulated quadrupole moment Q (Stone, IAEA, INDC(NDS)-0833, 2021, and for Bi arXiv:2503.19488). A site's number counts its element's sites in the structure's order. The gradients are calculated with harder PAW data than usual, which can change the gradients at elements other than Bi by about a tenth.", "Spin–orbit coupling is left out, which can move the gradients at and beside Bi. In our tests it moved some heavy elements' by next to nothing, and Bi's in Bi₂Se₃ by over half.", "The gradients are those of the magnetic state, whose order, uneven filling of the orbitals or slight distortion can give a site a gradient or an asymmetry that the structure's symmetry forbids. Where it makes a site's atoms differ, the largest is given. An NQR line leaves out the hyperfine field of that order, which would split it.", "The remaining notes are on the crystal's structure and ground state.", "In our tests on five chlorides and bromides, the gap in r²SCAN with a U was up to 1.5 eV too narrow.", "With spin–orbit coupling a gap in r²SCAN+U+rVV10 is usually too narrow, so it needn't be nearer the real one than the gap without.", "r²SCAN+U+rVV10 can choose the wrong magnetic order, or give one to a crystal that really has none."], "caution": "Some of these results are doubtful; see the notes after them.", "structure": {"cell": {"a": 18.685, "b": 3.888, "c": 9.104, "beta": 88.29}, "sites": [["Bi", "4i", 0.3422, 0, 0.7234], ["Mn", "2a", 0, 0, 0], ["Br", "4i", 0.0961, 0, 0.4731], ["Br", "4i", 0.1449, 0, 0.0241], ["Br", "4i", 0.2733, 0, 0.309], ["Br", "4i", 0.4939, 0, 0.2028]], "relaxed_in": "r²SCAN+U+rVV10 (U = 1.7 eV on Mn)", "starting_structure": "a calculated one from the Alexandria database"}, "values": {"sites": {"Bi": {"Vzz_1e21_V_per_m2": 13.9, "asymmetry": 0.72, "Vzz_axis": "at 69° to its shortest bond (to Br)", "isotope": "209Bi", "quadrupole_coupling_size_MHz": 142, "highest_NQR_line_MHz": 22.6}, "Mn": {"Vzz_1e21_V_per_m2": 1.43, "asymmetry": 0.46, "isotope": "55Mn", "quadrupole_coupling_size_MHz": 11.4, "highest_NQR_line_MHz": 3.29}, "Br1": {"Vzz_1e21_V_per_m2": -29.5, "asymmetry": 0.0, "isotope": "79Br", "quadrupole_coupling_size_MHz": 220, "highest_NQR_line_MHz": 110}, "Br2": {"Vzz_1e21_V_per_m2": 7.79, "asymmetry": 0.9, "isotope": "79Br", "quadrupole_coupling_size_MHz": 58.1, "highest_NQR_line_MHz": 32.7}, "Br3": {"Vzz_1e21_V_per_m2": -24.0, "asymmetry": 0.09, "isotope": "79Br", "quadrupole_coupling_size_MHz": 179, "highest_NQR_line_MHz": 89.6}, "Br4": {"Vzz_1e21_V_per_m2": -5.89, "asymmetry": 0.28, "isotope": "79Br", "quadrupole_coupling_size_MHz": 43.9, "highest_NQR_line_MHz": 22.3}}}, "ground_state": {"method": "r²SCAN+U+rVV10", "program": "dft", "energy_above_hull_meV_per_atom": 27, "magnetic_order": "ferromagnetic", "kind_of_order_is_decided_in_this_method": false}, "notes_on_the_results": {"notes": ["By Löwdin's projections, Bi's p orbital along the axis of Vzz holds 0.65 electrons, and the two across it 0.68 each on average. These counts move charge from anions to cations, so they compare only between sites with like neighbours, and to about 0.03 electron. In our tests an imbalance of under 0.2 electron followed the gradient poorly.", "Where the asymmetry is near 1, Vzz's sign and axis say little.", "The remaining notes are on the crystal's structure and ground state.", "The magnetic order is undecided, since the lowest states are too close to rank with confidence."]}, "run_times": {"this_property": ["r²SCAN+U+rVV10 single point with electric field gradients (11 atoms, 150 k-points, spin-polarised, 800 eV cutoff): 2.5 min on 16 vCPUs (Intel Xeon).", "r²SCAN+U+rVV10 single point (11 atoms, 150 k-points, spin-polarised): 71 s on 16 vCPUs (Intel Xeon).", "Together these used 59 vCPU-minutes."]}}